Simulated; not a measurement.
{"formula": "FePtCu2", "space_group": "I-4m2", "property": "band gap", "method": {"name": "HSE06, without phonons or spin–orbit coupling", "program": "dft", "known_error": "In our tests HSE06 closed several narrow gaps, of up to 0.3 eV, and an optical one of 0.75 eV. A zero can also be false where the real crystal has a lower symmetry."}, "notes": ["The remaining notes are on the crystal's structure and ground state.", "r²SCAN puts the magnetic metals Cr, Fe and Co too low in energy beside many of their compounds, so one that has been made can seem unstable, most of all where that element is among its competing phases.", "r²SCAN can give a metal moments that are too large, or that the real one lacks, and can choose the wrong order."], "values": {"band_gap_eV": 0.0}, "structure": {"cell": {"a": 3.761, "c": 7.233}, "sites": [["Fe", "2a", 0, 0, 0], ["Pt", "2c", 0, 0.5, 0.25], ["Cu", "2b", 0, 0, 0.5], ["Cu", "2d", 0, 0.5, 0.75]], "relaxed_in": "r²SCAN", "starting_structure": "a calculated one from the Alexandria database"}, "ground_state": {"method": "r²SCAN", "program": "dft", "energy_above_hull_meV_per_atom": 49, "band_gap_eV": 0.0, "band_gap_with_spin_orbit_eV": 0.0, "magnetic_order": "ferromagnetic"}, "notes_on_the_results": {"notes": ["Neither spin has a gap at the Fermi level in HSE06."]}, "run_times": {"this_property": ["HSE06 single point with band energies (4 atoms, 7×7×7 k-mesh, bands at 12 k-points, spin-polarised): 52 s on 16 vCPUs (AMD EPYC).", "HSE06 single point (4 atoms, 7×7×7 k-mesh, spin-polarised): 18 s on 16 vCPUs (AMD EPYC).", "Together these used 19 vCPU-minutes."]}}